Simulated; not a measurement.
{"formula": "RuRhZnSb", "space_group": "F-43m", "property": "relaxed structure and formation energy", "method": {"name": "r²SCAN", "program": "dft", "known_error": "On compounds other than oxides and halides in our tests, it missed measured formation enthalpies by 0.06 eV per atom and volumes by 1.6% on average. Its competing phases and elements may have used any of our builds. Put on one zero, their energies agreed within 0.13 meV per atom in nine of ten, but about one magnetic run in fifty ended in another state."}, "notes": ["A learned potential took the relaxation's first steps, and DFT finished it. No distortion of lower symmetry was looked for, except any that an order of spins or orbitals brings, so the crystal may be unstable against one.", "The values with spin–orbit coupling rest on a further run, with no atom moved. All the others leave it out.", "The hull is built from a list of measured and predicted phases of these elements, in the same method. Most of those were relaxed by a learned potential and then loosely by DFT, which in a few left the potential's cell as it was.", "In our tests the cohesive energies of 22 transition metals missed by 0.4 eV per atom on average, and a compound carries its elements' errors in proportion.", "The states at the Fermi level are averaged over about 0.1 eV.", "Our list of phases has no other structure of this formula, so none was compared."], "structure": {"cell": {"a": 6.21}, "sites": [["Ru", "4a", 0, 0, 0], ["Rh", "4b", 0.5, 0.5, 0.5], ["Zn", "4c", 0.25, 0.25, 0.25], ["Sb", "4d", 0.75, 0.75, 0.75]], "relaxed_in": "r²SCAN", "before_relaxation": {"source": "a calculated one from the Alexandria database", "space_group": "F-43m", "cell": {"a": 6.269}, "sites": [["Ru", "4a", 0, 0, 0], ["Rh", "4b", 0.5, 0.5, 0.5], ["Zn", "4c", 0.25, 0.25, 0.25], ["Sb", "4d", 0.75, 0.75, 0.75]]}}, "values": {"formation_energy_eV_per_atom": -0.26, "energy_above_hull_meV_per_atom": 99, "cohesive_energy_eV_per_atom": 4.2, "band_gap_eV": 0.0, "states_at_fermi_level_per_eV_per_atom": 0.44, "unenhanced_sommerfeld_coefficient_mJ_per_K2_per_mol_of_atoms": 1.04, "density_g_per_cm3": 10.85, "volume_Å3_per_atom": 14.97, "magnetic_order": "none", "formation_energy_with_spin_orbit_eV_per_atom": -0.254, "band_gap_with_spin_orbit_eV": 0.0, "states_at_fermi_level_with_spin_orbit_per_eV_per_atom": 0.44, "dimensions_of_bonding": 3, "is_polar": false, "nearest_neighbours_Å": {"Rh–Zn": 2.69, "Ru–Sb": 2.69, "Ru–Zn": 2.69}, "neighbours": {"Ru": "4 Zn at 2.69 Å, 4 Sb at 2.69 Å and 6 Rh at 3.11 Å", "Rh": "4 Zn at 2.69 Å, 4 Sb at 2.69 Å and 6 Ru at 3.11 Å", "Zn": "4 Rh at 2.69 Å, 4 Ru at 2.69 Å and 6 Sb at 3.11 Å", "Sb": "4 Ru at 2.69 Å, 4 Rh at 2.69 Å and 6 Zn at 3.11 Å"}, "lowest_mixture_of_other_formulas": [{"formula": "RuRhSb2", "space_group": "P2_1/c", "share_of_atoms": 0.486, "formation_energy_eV_per_atom": -0.395, "structure_is_from": "our own calculations"}, {"formula": "Rh2Zn5", "space_group": "Pbam", "share_of_atoms": 0.3, "formation_energy_eV_per_atom": -0.411, "structure_is_by_analogy": true}, {"formula": "Ru", "share_of_atoms": 0.129}, {"formula": "Rh6Zn5Sb", "space_group": "Immm", "share_of_atoms": 0.086, "formation_energy_eV_per_atom": -0.505, "structure_is_from": "Alexandria"}], "energy_above_that_mixture_meV_per_atom": 99}, "notes_on_the_results": {"notes": ["The formation energy is relative to hcp Ru, fcc Rh, hcp Zn and rhombohedral Sb.", "No lower state came from starting with parallel or opposed spins."]}, "run_times": {"relaxation_and_ground_state": ["The learned potential PET-MAD, first guess at the structure, which DFT may not use (4 atoms): 10 s on 4 vCPUs (Intel Xeon).", "r²SCAN single point, 7 runs: from 3 s (4 atoms, 8×8×8 k-mesh, light settings) to 13 s (8 atoms, 256 k-points, spin-polarised, light settings) on 4 vCPUs, summing to 50 s.", "r²SCAN relaxation, 2 runs (4 atoms): 9 s (15×15×15 k-mesh, 4 steps) and 14 s (9×9×9 k-mesh, 5 steps) on 4 vCPUs.", "r²SCAN single point with band energies (4 atoms, 9×9×9 k-mesh, bands at 132 k-points): 6 s on 4 vCPUs (AMD EPYC).", "r²SCAN single point with density of states (4 atoms, 13×13×13 k-mesh): 16 s on 4 vCPUs (Intel Xeon).", "r²SCAN+SOC single point with density of states (4 atoms, 13×13×13 k-mesh): 7 s on 16 vCPUs (AMD EPYC).", "Together these used 8.9 vCPU-minutes."]}}